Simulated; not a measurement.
{"title": "Electromigration: the electrons' wind on Si as it jumps into a vacancy of W5Si3", "method": "Plane-wave PAW DFT, at 570 eV with a Fermi–Dirac smearing of 0.1 eV and no spin–orbit coupling, in a cell of 128 sites at the cold lattice. r²SCAN relaxed this named jump's ends, from shaken starts, and its path, by a nudged elastic band of five images that also tried three routes to the side, and searched its start and top for lower electronic states. Other routes through the crystal weren't searched here. On a spline through that band, and with no further relaxation, 9 images (half of them by symmetry) gave self-consistent Hamiltonians on 4×4×4 k-points, which the program projected on s, p and d orbitals on 2×2×2. The highest energy is that of a parabola through the top three. The wind is from our own script, and not from that program. It sets each Hamiltonian into the infinite crystal, solves for the scattered waves at the Fermi level (broadened by 0.06 eV) to all orders, fills them as a current would with one relaxation time for all, and sums their work on the atom and its yielding neighbours. Between images it interpolates the Hamiltonians by a cubic, and takes more points of that wherever the force peaks. PBEsol, RPBE and LAK take the same path, scaled to each one's own volume of the crystal, and start from the same spin state. This is a jump in the bulk, whereas atoms in a thin line mostly move along its boundaries and faces. LAK's energies aren't given.", "our tests": "From cells of 64 sites to ones of 108 or 125, r²SCAN's K changed by 1 to 11% for the own atoms of Al, Cu and Mo, by 9 µΩ·cm (over half of a value near zero) for Rh's, and by 40% for Ni in NiAl. From about 100 sites to twice as many, it changed by 7% for that jump and by 4% for one of Al in CuAl2. Twice as many images changed it by 2% or less for Mn in Cu and Nb in Al3Nb, by 3 and 12 µΩ·cm (17% and nearly all, of values near zero) for Ir in IrAl and Rh in RhSi, and by 6 to 48% for Co in Cu, Rh, Ir, W and Co2Si, whose electronic state seems to switch on the way. A band of 11 images changed it by at most 5% in five crooked jumps, and twice the broadening raised Mo's by 11%. On unrelaxed jumps in PBEsol, a rough second route through the program's own linear response gave the force at the top within about 15% in Cu and Al and 35% in Mo. The single relaxation time is untested, and matters most where electrons and holes nearly cancel.", "lab check": "This method missed its lab check. Against 14 firmly measured effective charges times resistivities, nearly all in noble or simple metals, the main method had the wrong sign in 1 (sodium, whose cold cell distorted), and erred by a factor of 1.7 on average, with a wrong sign counted as tenfold. Against 14 less certain ones it had the wrong sign in 4, and the factor was 3.3. In transition metals its sign was wrong in 3 of 4. Most measurements include the direct force, and laboratories differ severalfold. We found none for Ru, Mo, Rh, Ir, W or a compound.", "host": {"formula": "W5Si3", "structure": "W5Si3 type", "space group": "I4/mcm (140)", "a, b and c in r²SCAN, Å": [9.617, 9.617, 4.944]}, "jump": {"sites": "from the Si site 4a to another", "length, Å": 2.47, "in units of a, b and c": [0.0, 0.0, -0.5], "its path, in r²SCAN": "With its copies this jump leads only along chains."}, "result": {"about": "K is the current's work over the whole jump, divided by the jump's length, the charge e and the current density. It's negative where the atom is pushed along the electrons' flow, towards the anode, and K over the metal's resistivity is the wind's part of this jump's effective charge Z*. The field's direct force isn't in it. An element's measured Z* combines all the jumps that carry it through the crystal, and a solute's also has the flow of vacancies around it.", "the wind's coefficient K, in µΩ·cm, for a current along the jump": {"r²SCAN": 27, "PBEsol": 25, "RPBE": 24, "LAK": 22}, "K with the Fermi level 0.05 eV lower and higher, in r²SCAN": [28, 21], "direction": "As calculated, with the current along the jump, the wind pushes it against the electrons' flow in each method, and their range is 20% of their mean. K's real sign may be the opposite, since this method often had the wrong sign against the few, uncertain measurements in transition metals.", "the size of its mean force at 10 MA/cm², in r²SCAN, eV/µm": 0.027, "the highest energy over the start, with no current, eV": {"r²SCAN": 1.24, "PBEsol": 1.14, "RPBE": 1.04}, "rates": {"about": "The common logarithm of (kT/h) exp(−E/kT), per second, for this jump once the vacancy is there, with the highest energy as E. The prefactor is assumed, so it may be a power of ten or two off. In our tests, larger cells changed such barriers by up to 7%, or by up to about 2.5 powers of ten at 105 °C.", "105 °C": {"r²SCAN": -3.6, "PBEsol": -2.3, "RPBE": -1.0}, "400 °C": {"r²SCAN": 3.9, "PBEsol": 4.6, "RPBE": 5.4}}}, "along the path, in r²SCAN": {"the atom's progress along the jump at each image, Å": [0.1, 0.35, 0.63, 0.93, 1.24, 1.54, 1.84, 2.13, 2.37], "energy at each image, eV": [0.0, 0.18, 0.62, 1.06, 1.24, 1.06, 0.62, 0.18, 0.0], "K in each stretch between images, µΩ·cm": [35, 35, 31, 19, 19, 31, 35, 35], "its nearest atoms in r²SCAN, Å": {"at the start": ["4 W at 2.52", "1 Si at 2.55", "4 W at 2.63"], "at the top": ["4 W at 2.37"]}, "the whole defect's resistivity, µΩ·cm per at.%": {"by our script, with Ziman's formula, along the jump": {"at the start": 19.8, "at the middle image": 19.6}}}, "series": ["The electrons' wind on the host atoms in conductors for wiring"], "structures, in r²SCAN": {"crystal": {"primitive vectors, Å": [[0.0, 0.0, -4.9441], [4.8084, -4.8084, -2.472], [-4.8084, -4.8084, 2.472]], "atoms, Å": ["Si 0 0 -3.7081", "Si 0 0 -1.236", "Si -1.6153 -6.4236 -2.472", "Si 1.6153 -6.4236 -4.9441", "Si -1.6153 -3.1931 0", "Si 1.6153 -3.1931 -2.472", "W -0.7242 -7.4662 0", "W 0.7242 -2.1505 -4.9441", "W 0 -4.8084 -1.236", "W 0 -4.8084 -3.7081", "W -2.6578 -4.0842 -2.472", "W 2.6578 -5.5325 -2.472", "W -0.7242 -2.1505 -2.472", "W -2.6578 -5.5325 0", "W 2.6578 -4.0842 -4.9441", "W 0.7242 -7.4662 -2.472"], "supercell, in primitive vectors": [[1, -2, 0], [1, 0, 2], [-2, 1, 1]]}, "the jump's two sites, Å": [[0.0, -0.0, -3.7081], [0.0, -0.0, -6.1801]], "the atom and its nearest at the start, from its first site": ["Si 0 0 -0.103", "W -2.126 -0.698 -1.271", "W 2.125 0.697 -1.273", "W 0.699 -2.124 -1.272", "W -0.699 2.124 -1.273", "Si 0 0 2.444", "W -0.717 -2.146 1.238", "W 0.717 2.146 1.238", "W -2.146 0.716 1.238", "W 2.147 -0.716 1.239", "Si 1.611 3.178 -1.254", "Si -1.611 -3.178 -1.254", "Si -3.18 1.612 -1.254", "Si 3.179 -1.612 -1.254", "Si -1.613 3.188 1.202", "Si 3.188 1.614 1.201", "Si 1.613 -3.188 1.203", "Si -3.188 -1.614 1.203"], "the atom and its nearest at the top, from its first site": ["Si 0 0 -1.236", "W -2.251 -0.741 -1.236", "W 2.251 0.742 -1.236", "W 0.742 -2.25 -1.235", "W -0.742 2.25 -1.236", "W -0.713 -2.14 -3.66", "W 0.713 2.14 1.188", "W -2.141 0.713 -3.661", "W 2.141 -0.713 1.189", "W -0.713 -2.14 1.19", "W 0.713 2.14 -3.662", "W 2.141 -0.713 -3.66", "W -2.141 0.713 1.188", "Si -1.625 -3.189 -1.236", "Si 1.625 3.189 -1.236", "Si -3.19 1.625 -1.236", "Si 3.19 -1.625 -1.236", "Si 0 0 -4.823", "Si 0 0 2.351"]}, "run_times": ["r²SCAN relaxation of the perfect crystal (16 atoms): 97 s on 8 vCPUs (Intel Xeon).", "r²SCAN relaxations and nudged elastic band in the DFT code (127 atoms): 5,711 s on 16 vCPUs (Intel Xeon 6975P-C).", "r²SCAN single points along a jump, with their models in local orbitals, in the DFT code (127 atoms): 2,114 s on 32 vCPUs (Intel Xeon).", "PBEsol stresses of the perfect crystal, for its volume, in the DFT code (16 atoms): 224 s on 8 vCPUs (Intel Xeon).", "PBEsol single points along a jump, with their models in local orbitals, in the DFT code (127 atoms): 2,332 s on 32 vCPUs (AMD EPYC 9755).", "RPBE stresses of the perfect crystal, for its volume, in the DFT code (16 atoms): 224 s on 8 vCPUs (Intel Xeon).", "RPBE single points along a jump, with their models in local orbitals, in the DFT code (127 atoms): 1,829 s on 32 vCPUs (AMD EPYC 9755).", "LAK stresses of the perfect crystal, for its volume, in the DFT code (16 atoms): 201 s on 8 vCPUs (AMD EPYC).", "LAK single points along a jump, with their models in local orbitals, in the DFT code (127 atoms): 1,572 s on 32 vCPUs (Intel Xeon).", "r²SCAN residual resistivity in the DFT code (127 atoms): 719 s on 16 vCPUs (Intel Xeon Platinum 8488C)."]}